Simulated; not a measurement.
{"formula": "AlIrCl6", "space_group": "C2", "property": "orbital make-up of the electronic states", "method": {"name": "r²SCAN+rVV10, with Löwdin's projections of the states", "program": "our DFT code", "known_error": "In our tests on 61 crystals, our DFT code and VASP agreed within 0.05 eV on a centre and 1 point on a share nine times in ten, but another choice of orbitals often changes a share by 10 to 60% of itself, and typically moves a centre by 0.1 eV, or by 0.3 for an early metal's d and 0.7 for a metal's p."}, "notes": ["Our DFT code projects the states on free atoms' orbitals, made orthogonal by Löwdin's method, and our own script averages over energy, so counts and shares are approximate.", "A shell's centre is the mean energy of the middle 80% of its filled states, over all its element's atoms, and its marks are the means around their 10% and 90% points. Its count includes its share of the bonds, so a formally empty shell has one too.", "Energies are from the valence-band top, and states are counted down to −12 eV, or −17 for Al 3p and Cl 3p. A shell may have gaps between its marks, so its centre is a mean and needn't be a level. Weight in a distant band can pull a mark far out, and the centre too.", "The shares of the highest filled and the lowest empty state are means over any states that are degenerate with them. Those within 0.3 eV can differ, since a flatter band nearby can outweigh that state.", "The rest of the states lies in shells that aren't named, such as most elements' outer s, or in no orbital, as between the atoms. Most metals' empty p shells aren't projected on, so their neighbours' counts and shares take in part of that weight.", "These states are calculated without spin–orbit coupling, which would split Ir 5d.", "The remaining notes are on the crystal's structure and ground state.", "In our tests on compounds of Rh, Ir, Pd, Pt or Au with oxygen or a halogen, the gap in r²SCAN+rVV10 was typically 30 to 50% narrower than HSE06's, which may itself be too wide."], "values": {"filled_shells": {"Al 3p": {"electrons_per_atom": 1.5, "centre_eV": null, "lower_mark_eV": null, "upper_mark_eV": -3.2}, "Ir 5d": {"electrons_per_atom": 7.4, "centre_eV": -2.25, "lower_mark_eV": -5.5, "upper_mark_eV": -0.2}, "Cl 3p": {"electrons_per_atom": 5.3, "centre_eV": -3.44, "lower_mark_eV": -5.7, "upper_mark_eV": -1.5}}, "shares_within_0.3_eV_of_the_valence_band_top_percent": {"Ir 5d": 59, "Cl 3p": 39, "Al 3p": 1, "the rest": 1}, "shares_within_0.3_eV_of_the_conduction_band_bottom_percent": {"Ir 5d": 52, "Cl 3p": 40, "Al 3p": 1, "the rest": 7}, "shares_of_the_highest_filled_state_percent": {"Ir 5d": 57, "Cl 3p": 42, "Al 3p": 1, "the rest": 1}, "shares_of_the_lowest_empty_state_percent": {"Ir 5d": 53, "Cl 3p": 38, "Al 3p": 1, "the rest": 8}}, "structure": {"cell": {"a": 5.955, "b": 10.309, "c": 6.052, "beta": 108.43}, "sites": [["Al", "2a", 0, 0, 0], ["Ir", "2a", 0, 0.3332, 0], ["Cl", "4c", 0.2205, 0.1652, 0.2309], ["Cl", "4c", 0.2485, 0.9913, 0.7712], ["Cl", "4c", 0.2476, 0.8436, 0.2292]], "relaxed_in": "r²SCAN+rVV10", "starting_structure": "a calculated one from the Open Quantum Materials Database"}, "ground_state": {"method": "r²SCAN+rVV10", "program": "our DFT code", "energy_above_hull_meV_per_atom": 0, "magnetic_order": "none"}, "notes_on_the_results": {"notes": ["Part of Al 3p lies far down, among the s bands, which pull its lower mark down to −16.0 eV, and can pull its centre too, which comes out at −9.93 eV, so neither is given as a value."]}, "run_times": {"this_property": ["Our DFT code, r²SCAN+rVV10 single point with density of states (8 atoms, 5×5×5 k-mesh, 1,210-point k-mesh for the density of states): 23 s on 16 vCPUs (AMD EPYC)."]}}